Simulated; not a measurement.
{"material": "K₀.₅Ag₀.₅Ta₀.₇₅Sb₀.₂₅O₃/La₀.₅Bi₀.₅Ga₀.₇₅Sc₀.₂₅O₃ on SrTiO₃(001)", "family": "junctions of perovskite oxides", "design": {"substrate": "SrTiO3", "face": "001", "first": "K0.5Ag0.5Ta0.75Sb0.25O3", "second": "La0.5Bi0.5Ga0.75Sc0.25O3"}, "junction": "K₀.₅Ag₀.₅Ta₀.₇₅Sb₀.₂₅O₃/La₀.₅Bi₀.₅Ga₀.₇₅Sc₀.₂₅O₃ on SrTiO₃(001)", "structure": "perovskite", "substrate": "SrTiO₃", "face": "(001)", "method": {"program": "dft", "version": "0.2.0 for most permittivities and relaxations of superlattices", "settings": "PAW at 520 eV. Each layer is relaxed in r²SCAN as a strained bulk crystal. Its band edges are those of a dielectric-dependent hybrid, which is PBE0 with its share of exact exchange set once to the inverse of the layer's electronic permittivity in r²SCAN. r²SCAN adds the shifts from a finer k-mesh and from spin–orbit coupling. The potentials at the atoms of an r²SCAN superlattice line up the two layers, whose middles are held while the interfaces relax, and the barriers are the mean of its two interfaces'."}, "check_against_measurements": {"summary": "The barrier for holes was compared with five measured junctions (Schafranek et al., 2011; Treske et al., 2015; Baniecki et al., 2017; Kim et al., 2019; Hoffmann et al., 2026), which are too few for a verdict. Two of the five are photoemission values that their authors think 0.3 and 0.4 eV too small, and two more junctions were left out since laboratories disagree. Its mean error was 0.58 eV in a value, more than the measured values' mean size of 0.34 eV, and 0.43 eV in a change between two junctions, which beats predicting no change (0.73 eV) only through one of the five. Two barriers calculated as 1.1 eV were measured as 0.16 and 0.30 eV, and one calculated as −0.54 eV as 0.15 eV. HSE06, which hadn't been chosen beforehand, did better on the same five, with 0.37 eV in a value and 0.16 eV in a change. The barrier for electrons did worse than predicting no change, with a mean error of 1.2 eV on six junctions, whose values were derived from valence offsets and gaps, or from tunnelling fits that their authors call underestimates (Kim et al., 2017 and 2019; Cho et al., 2021). Alloys and the gaps are unchecked.", "properties": {"barrier for holes": {"bar": "missed, with too few cases, an error in a change of 0.43 eV, against a bar of 0.35 and 0.73 for predicting no change, and an error in a value of 0.58 eV, against a bar of 0.17", "least_change_taken_as_resolved": "0.75 eV"}}, "failed": {"barrier for electrons": "an error in a change of 0.83 eV, against a bar of 0.13 and 0.27 for predicting no change"}}, "warnings": "An alloy is one small ordered cell, the interfaces are undoped, and the atoms don't vibrate. Whether a layer could be grown, or would relax its strain, separate or take another structure, is untested. Each bulk layer keeps a centre of inversion, so a ferroelectric is calculated unpolarised. The superlattice's free planes can polarise. In five junctions with a titanate, barring their moves in the plane changed the r²SCAN line-up by up to 0.05 eV. Relaxed in the DFT code's r²SCAN, eleven alloys' lattice constants lay from 0.1% below to 0.8% above the interpolated ones, so an alloy's strains can be out by that much. Two B cations in equal amounts are in rock-salt order, whose gap may be far from a random alloy's. The layers share an AO plane at one interface and a BO₂ plane at the other, and the barriers are the mean of the two. Those planes leave no charge even where the cations' valences differ, so any electron gas is left out.", "definitions": "The barrier for electrons is the second layer's conduction edge less the first's, and that for holes is the first's valence edge less the second's. Of the four methods, the last is the result, and the only one that the check against measurements speaks of. The substrate only sets the lattice in the plane. Strain is positive under tension, against a lattice that in an alloy is interpolated linearly between calculated ones.", "barriers_from_the_first_layer_into_the_second_eV": {"r²SCAN": {"electrons": 1.601, "holes": -0.383}, "HSE06": {"electrons": 1.54, "holes": -0.703}, "dielectric-dependent hybrid": {"electrons": 1.484, "holes": -0.718}, "that hybrid with spin–orbit coupling": {"electrons": 0.797, "holes": -0.672}}, "calculated_alignment": "staggered (type II)", "layers": [{"material": "K₀.₅Ag₀.₅Ta₀.₇₅Sb₀.₂₅O₃", "is_an_ordered_model_of_an_alloy": true, "strains_along_the_cell_vectors_in_the_plane_percent": [-1.18, -1.18], "principal_strains_in_the_plane_percent": [-1.18, -1.18], "strain_along_the_growth_percent": 0.75, "mean_bonds_A": {"Ta–O": 1.976, "Sb–O": 1.973}, "mean_B_O_B_angles_degrees": {"in the plane": 168.3, "across the plane": 169.9}, "electronic_permittivity_r2scan": 4.93, "share_of_exact_exchange": 0.203, "orbitals_of_the_edges_r2scan": {"valence": {"O 2p": 0.459, "Ag 4d": 0.54}, "conduction": {"Ta 5d": 0.988, "Ag 4d": 0.01}}, "gap_eV": {"r²SCAN": 2.481, "HSE06": 3.581, "dielectric-dependent hybrid": 3.894, "that hybrid with spin–orbit coupling": 3.813}, "structure_before_relaxing_A": {"symbols": ["O", "O", "O", "O", "O", "O", "O", "O", "O", "O", "O", "O", "Ta", "Ta", "Ta", "Sb", "K", "Ag", "K", "Ag"], "cell": [[5.524, 0.0, 0.0], [0.0, 5.524, 0.0], [0.0, 0.0, 7.961534]], "positions": [[1.2429, 1.5191, -0.19905], [4.0049, 1.2429, 0.19905], [1.5191, 4.2811, -0.19905], [4.2811, 4.0049, 0.19905], [0.276184, 0.0, 1.990384], [2.485816, 2.762, 1.990384], [1.2429, 1.5191, 4.179817], [4.0049, 1.2429, 3.781717], [1.5191, 4.2811, 4.179817], [4.2811, 4.0049, 3.781717], [-0.276184, 0.0, 5.971151], [3.038184, 2.762, 5.971151], [0.0, 0.0, 0.0], [2.762, 2.762, 0.0], [0.0, 0.0, 3.980767], [2.762, 2.762, 3.980767], [2.762, 0.0, 1.990384], [0.0, 2.762, 1.990384], [2.762, 0.0, 5.971151], [0.0, 2.762, 5.971151]]}, "structure_after_relaxing_A": {"symbols": ["O", "O", "O", "O", "O", "O", "O", "O", "O", "O", "O", "O", "Ta", "Ta", "Ta", "Sb", "K", "Ag", "K", "Ag"], "cell": [[5.524, 0.0, 0.0], [0.0, 5.524, 0.0], [0.003232, -0.001167, 7.964161]], "positions": [[1.271154, 1.493545, 7.788968], [4.023755, 1.262358, 0.014129], [1.503477, 4.260474, 7.950032], [4.256077, 4.029288, 0.175193], [0.097745, 0.131043, 1.991526], [2.595184, 2.675186, 1.992694], [1.275924, 1.494233, 4.169476], [4.03479, 1.273298, 3.967512], [1.492442, 4.249534, 3.996649], [4.251308, 4.0286, 3.794685], [5.429486, -0.13221, 5.972635], [2.932047, 2.847646, 5.971466], [-0.0, -0.0, 0.0], [2.762, 2.762, 0.0], [0.001616, -0.000584, 3.98208], [2.763616, 2.761416, 3.98208], [2.778987, -0.022883, 1.990214], [0.011568, 2.744738, 1.983851], [2.748245, 0.021716, 5.973947], [-0.008336, 2.778095, 5.980309]]}}, {"material": "La₀.₅Bi₀.₅Ga₀.₇₅Sc₀.₂₅O₃", "is_an_ordered_model_of_an_alloy": true, "strains_along_the_cell_vectors_in_the_plane_percent": [-0.49, -0.49], "principal_strains_in_the_plane_percent": [-0.49, -0.49], "strain_along_the_growth_percent": 0.73, "mean_bonds_A": {"Ga–O": 1.995, "Sc–O": 2.077}, "mean_B_O_B_angles_degrees": {"in the plane": 153.1, "across the plane": 154.0}, "electronic_permittivity_r2scan": 5.35, "share_of_exact_exchange": 0.187, "orbitals_of_the_edges_r2scan": {"valence": {"O 2p": 0.826, "Ga 4p": 0.005, "Bi 6s": 0.148}, "conduction": {"O 2s": 0.062, "O 2p": 0.127, "Ga 4s": 0.01, "Ga 4p": 0.017, "Sc 3d": 0.066, "La 5d": 0.07, "La 4f": 0.026, "Bi 6p": 0.616}}, "gap_eV": {"r²SCAN": 3.699, "HSE06": 4.417, "dielectric-dependent hybrid": 4.661, "that hybrid with spin–orbit coupling": 3.938}, "structure_before_relaxing_A": {"symbols": ["O", "O", "O", "O", "O", "O", "O", "O", "O", "O", "O", "O", "Ga", "Ga", "Ga", "Sc", "La", "Bi", "La", "Bi"], "cell": [[5.524, 0.0, 0.0], [0.0, 5.524, 0.0], [0.0, 0.0, 7.874002]], "positions": [[1.2429, 1.5191, -0.196832], [4.0049, 1.2429, 0.196832], [1.5191, 4.2811, -0.196832], [4.2811, 4.0049, 0.196832], [0.276225, 0.0, 1.9685], [2.485775, 2.762, 1.9685], [1.2429, 1.5191, 4.133833], [4.0049, 1.2429, 3.740168], [1.5191, 4.2811, 4.133833], [4.2811, 4.0049, 3.740168], [-0.276225, 0.0, 5.905501], [3.038225, 2.762, 5.905501], [0.0, 0.0, 0.0], [2.762, 2.762, 0.0], [0.0, 0.0, 3.937001], [2.762, 2.762, 3.937001], [2.762, 0.0, 1.9685], [0.0, 2.762, 1.9685], [2.762, 0.0, 5.905501], [0.0, 2.762, 5.905501]]}, "structure_after_relaxing_A": {"symbols": ["O", "O", "O", "O", "O", "O", "O", "O", "O", "O", "O", "O", "Ga", "Ga", "Ga", "Sc", "La", "Bi", "La", "Bi"], "cell": [[5.524, 0.0, 0.0], [0.0, 5.524, 0.0], [-0.0163, -0.045968, 7.908635]], "positions": [[1.134638, 1.558449, 7.560921], [3.922938, 1.161285, 0.297381], [1.584762, 4.316747, 7.611254], [4.373062, 3.919583, 0.347713], [0.408977, 0.164198, 1.94517], [2.296058, 2.801825, 1.907138], [1.08169, 1.566768, 4.310058], [3.908959, 1.054587, 3.686505], [1.598741, 4.423445, 4.22213], [4.42601, 3.911264, 3.598577], [5.098722, -0.210166, 5.963465], [3.211641, 2.676207, 6.001496], [0.0, -0.0, 0.0], [2.762, 2.762, 0.0], [-0.00815, -0.022984, 3.954317], [2.75385, 2.739016, 3.954317], [2.81669, -0.191629, 1.95574], [-0.008816, 2.502963, 1.932178], [2.69101, 0.145662, 5.952895], [-0.007484, 2.975069, 5.976456]]}}], "superlattice": {"thicknesses_A": {"K₀.₅Ag₀.₅Ta₀.₇₅Sb₀.₂₅O₃": 21.9, "La₀.₅Bi₀.₅Ga₀.₇₅Sc₀.₂₅O₃": 25.7}, "atoms_held": [1, 3, 6, 8, 11, 14, 17, 20, 23, 26, 29, 31, 34, 36, 39, 42, 45, 48, 51, 53, 56, 59, 63, 66, 70, 73, 76, 79, 82, 85, 89, 92, 95, 98, 102, 105, 108, 111, 115, 118], "structure_before_relaxing_A": {"symbols": ["O", "O", "O", "O", "O", "O", "O", "O", "O", "O", "O", "O", "O", "O", "O", "O", "O", "O", "O", "O", "O", "O", "O", "O", "O", "O", "O", "O", "O", "O", "O", "O", "O", "Ta", "Ta", "Ta", "Ta", "Ta", "Ta", "Ta", "Ta", "Sb", "Sb", "Sb", "K", "K", "K", "Ag", "Ag", "Ag", "K", "K", "Ag", "Ag", "Ag", "O", "O", "O", "O", "O", "O", "O", "O", "O", "O", "O", "O", "O", "O", "O", "O", "O", "O", "O", "O", "O", "O", "O", "O", "O", "O", "O", "O", "O", "O", "O", "O", "O", "O", "O", "O", "O", "O", "O", "Ga", "Ga", "Ga", "Ga", "Ga", "Ga", "Ga", "Ga", "Ga", "Ga", "Sc", "Sc", "Sc", "La", "La", "La", "Bi", "Bi", "Bi", "La", "La", "La", "La", "Bi", "Bi", "Bi"], "cell": [[5.524, 0.0, 0.0], [0.0, 5.524, 0.0], [-0.044087, -0.152605, 47.604506]], "positions": [[1.223835, 1.342107, 47.429314], [1.271154, 1.493545, 7.788968], [1.274386, 1.492378, 15.753129], [4.026987, 1.261191, 7.97829], [4.030219, 1.260024, 15.942451], [1.456158, 4.109036, 47.590378], [1.503477, 4.260474, 7.950032], [1.506709, 4.259307, 15.914193], [4.259309, 4.028121, 8.139354], [4.262541, 4.026954, 16.103515], [0.097745, 0.131043, 1.991526], [0.100977, 0.129876, 9.955687], [0.104209, 0.128709, 17.919848], [2.595184, 2.675186, 1.992694], [2.598416, 2.674019, 9.956855], [2.601648, 2.672852, 17.921016], [1.275924, 1.494233, 4.169476], [1.279156, 1.493066, 12.133637], [1.282388, 1.491899, 20.097798], [4.03479, 1.273298, 3.967512], [4.038022, 1.272131, 11.931673], [4.041254, 1.270964, 19.895834], [1.492442, 4.249534, 3.996649], [1.495674, 4.248367, 11.96081], [1.498906, 4.2472, 19.924971], [4.251308, 4.0286, 3.794685], [4.25454, 4.027433, 11.758846], [4.257772, 4.026266, 19.723007], [5.429486, 5.39179, 5.972635], [5.432718, 5.390623, 13.936796], [2.932047, 2.847646, 5.971466], [2.935279, 2.846479, 13.935627], [2.938511, 2.845312, 21.899788], [0.0, 0.0, 0.0], [0.003232, -0.001167, 7.964161], [0.006464, -0.002334, 15.928322], [2.765232, 2.760833, 7.964161], [2.768464, 2.759666, 15.928322], [0.001616, -0.000584, 3.98208], [0.004848, -0.001751, 11.946241], [0.00808, -0.002918, 19.910402], [2.763616, 2.761416, 3.98208], [2.766848, 2.760249, 11.946241], [2.77008, 2.759082, 19.910402], [2.778987, 5.501117, 1.990214], [2.782219, -0.02405, 9.954375], [2.785451, -0.025217, 17.918536], [0.011568, 2.744738, 1.983851], [0.0148, 2.743571, 9.948012], [0.018032, 2.742404, 17.912173], [2.748245, 0.021716, 5.973947], [2.751477, 0.020549, 13.938108], [5.515664, 2.778095, 5.980309], [-0.005104, 2.776928, 13.94447], [-0.001872, 2.775761, 21.908631], [1.155751, 1.589716, 23.530888], [1.139451, 1.543748, 31.439523], [1.123151, 1.49778, 39.348158], [3.927751, 1.146584, 24.175983], [3.911451, 1.100616, 32.084618], [3.895151, 1.054648, 39.993253], [3.922938, 1.161285, 0.297381], [1.605875, 4.348014, 23.581221], [1.589575, 4.302046, 31.489856], [1.573275, 4.256078, 39.398491], [4.377875, 3.904882, 24.226315], [4.361575, 3.858914, 32.13495], [4.345275, 3.812946, 40.043585], [4.373062, 3.919583, 0.347713], [0.41379, 0.149497, 25.823772], [0.39749, 0.103529, 33.732407], [0.38119, 0.057561, 41.641042], [2.300871, 2.787124, 25.78574], [2.284571, 2.741156, 33.694375], [2.268271, 2.695188, 41.60301], [1.086503, 1.552067, 28.18866], [1.070203, 1.506099, 36.097295], [1.053903, 1.460131, 44.00593], [3.913772, 1.039886, 27.565107], [3.897472, 0.993918, 35.473742], [3.881172, 0.94795, 43.382377], [1.603554, 4.408744, 28.100732], [1.587254, 4.362776, 36.009367], [1.570954, 4.316808, 43.918002], [4.430823, 3.896563, 27.477179], [4.414523, 3.850595, 35.385814], [4.398223, 3.804627, 43.294449], [5.119835, 5.345101, 21.933432], [5.103535, 5.299133, 29.842067], [5.087235, 5.253165, 37.750702], [5.070935, 5.207197, 45.659337], [3.216454, 2.661506, 29.880098], [3.200154, 2.615538, 37.788733], [3.183854, 2.56957, 45.697368], [0.004813, -0.014701, 23.878602], [-0.011487, -0.060669, 31.787237], [-0.027787, -0.106637, 39.695872], [2.766813, 2.747299, 23.878602], [2.750513, 2.701331, 31.787237], [2.734213, 2.655363, 39.695872], [2.762, 2.762, 0.0], [-0.003337, -0.037685, 27.832919], [-0.019637, -0.083653, 35.741554], [-0.035937, -0.129621, 43.650189], [2.758663, 2.724315, 27.832919], [2.742363, 2.678347, 35.741554], [2.726063, 2.632379, 43.650189], [2.821503, 5.31767, 25.834342], [2.805203, 5.271702, 33.742977], [2.788903, 5.225734, 41.651612], [-0.004003, 2.488262, 25.81078], [-0.020303, 2.442294, 33.719415], [-0.036603, 2.396326, 41.62805], [2.712123, 0.176929, 21.922862], [2.695823, 0.130961, 29.831497], [2.679523, 0.084993, 37.740132], [2.663223, 0.039025, 45.648767], [-0.002671, 2.960368, 29.855058], [-0.018971, 2.9144, 37.763693], [-0.035271, 2.868432, 45.672328]]}, "structure_after_relaxing_A": {"symbols": ["O", "O", "O", "O", "O", "O", "O", "O", "O", "O", "O", "O", "O", "O", "O", "O", "O", "O", "O", "O", "O", "O", "O", "O", "O", "O", "O", "O", "O", "O", "O", "O", "O", "Ta", "Ta", "Ta", "Ta", "Ta", "Ta", "Ta", "Ta", "Sb", "Sb", "Sb", "K", "K", "K", "Ag", "Ag", "Ag", "K", "K", "Ag", "Ag", "Ag", "O", "O", "O", "O", "O", "O", "O", "O", "O", "O", "O", "O", "O", "O", "O", "O", "O", "O", "O", "O", "O", "O", "O", "O", "O", "O", "O", "O", "O", "O", "O", "O", "O", "O", "O", "O", "O", "O", "O", "Ga", "Ga", "Ga", "Ga", "Ga", "Ga", "Ga", "Ga", "Ga", "Ga", "Sc", "Sc", "Sc", "La", "La", "La", "Bi", "Bi", "Bi", "La", "La", "La", "La", "Bi", "Bi", "Bi"], "cell": [[5.524, 0.0, 0.0], [0.0, 5.524, 0.0], [-0.044087, -0.152605, 47.604506]], "positions": [[1.269966, 1.302942, 47.252256], [1.271154, 1.493545, 7.788968], [1.281052, 1.482798, 15.728086], [4.026987, 1.261191, 7.97829], [4.034313, 1.269464, 15.953824], [1.509098, 4.138976, 47.350233], [1.503477, 4.260474, 7.950032], [1.494588, 4.247456, 15.908863], [4.259309, 4.028121, 8.139354], [4.245505, 4.035265, 16.114181], [0.165093, 0.154198, 2.014913], [0.100977, 0.129876, 9.955687], [0.13758, 0.158, 17.915921], [2.465525, 2.681801, 2.009519], [2.598416, 2.674019, 9.956855], [2.531802, 2.656241, 17.930393], [1.259461, 1.506315, 4.232009], [1.279156, 1.493066, 12.133637], [1.300156, 1.462113, 20.20664], [4.03028, 1.268114, 3.948669], [4.038022, 1.272131, 11.931673], [3.956054, 1.144174, 19.899517], [1.497411, 4.276671, 4.042871], [1.495674, 4.248367, 11.96081], [1.635339, 4.338295, 20.032482], [4.260763, 4.036625, 3.784046], [4.25454, 4.027433, 11.758846], [4.363224, 3.922722, 19.572753], [5.407362, 5.388421, 5.990327], [5.432718, 5.390623, 13.936796], [2.948262, 2.848659, 5.970672], [2.935279, 2.846479, 13.935627], [3.092552, 2.867456, 21.833613], [0.010928, 0.048901, 0.122244], [0.003232, -0.001167, 7.964161], [0.006816, -0.007373, 15.929957], [2.765232, 2.760833, 7.964161], [2.764325, 2.754056, 15.914232], [0.004438, 0.004779, 4.038173], [0.004848, -0.001751, 11.946241], [-3.7e-05, -0.036993, 19.920698], [2.755858, 2.765393, 3.95142], [2.766848, 2.760249, 11.946241], [2.793516, 2.748263, 19.897634], [2.797685, 5.476725, 1.972611], [2.782219, -0.02405, 9.954375], [2.785898, -0.045263, 17.892699], [0.045942, 2.781379, 1.938583], [0.0148, 2.743571, 9.948012], [0.033879, 2.699007, 17.889659], [2.750663, 0.028236, 5.980004], [2.751477, 0.020549, 13.938108], [5.501749, 2.775204, 5.96791], [-0.005104, 2.776928, 13.94447], [-0.031009, 2.78214, 22.114172], [1.234336, 1.502917, 23.574087], [1.139451, 1.543748, 31.439523], [1.11294, 1.503537, 39.36248], [3.931807, 1.161354, 24.027524], [3.911451, 1.100616, 32.084618], [3.885986, 1.04633, 39.977818], [4.025256, 1.217866, -0.006788], [1.607975, 4.357809, 23.744058], [1.589575, 4.302046, 31.489856], [1.572552, 4.257736, 39.404858], [4.244888, 4.011077, 24.220174], [4.361575, 3.858914, 32.13495], [4.341072, 3.813763, 40.04265], [4.378581, 3.953104, 0.171245], [0.334823, 0.199747, 25.834773], [0.39749, 0.103529, 33.732407], [0.354518, 0.053035, 41.623519], [2.333225, 2.70872, 25.795763], [2.284571, 2.741156, 33.694375], [2.287927, 2.681777, 41.589369], [1.060149, 1.580854, 28.154045], [1.070203, 1.506099, 36.097295], [1.037791, 1.46148, 43.94336], [3.882703, 1.014346, 27.621649], [3.897472, 0.993918, 35.473742], [3.861054, 0.900932, 43.42946], [1.624985, 4.43491, 28.058169], [1.587254, 4.362776, 36.009367], [1.617568, 4.342495, 43.827312], [4.462291, 3.871072, 27.494447], [4.414523, 3.850595, 35.385814], [4.458649, 3.742902, 43.363441], [5.270453, 5.330742, 21.837529], [5.116234, 5.297575, 29.842825], [5.087235, 5.253165, 37.750702], [5.17295, 5.161491, 45.621345], [3.20927, 2.668669, 29.882119], [3.200154, 2.615538, 37.788733], [3.122023, 2.669002, 45.667102], [0.006907, -0.075074, 23.872302], [-0.011487, -0.060669, 31.787237], [-0.038221, -0.110686, 39.681873], [2.748307, 2.756828, 23.85938], [2.750513, 2.701331, 31.787237], [2.745323, 2.655121, 39.687169], [2.779694, 2.784633, 0.093846], [-0.014772, -0.0342, 27.839231], [-0.019637, -0.083653, 35.741554], [-0.013022, -0.138451, 43.608242], [2.778311, 2.731202, 27.831983], [2.742363, 2.678347, 35.741554], [2.70021, 2.612722, 43.642864], [2.822883, 5.349258, 25.843127], [2.805203, 5.271702, 33.742977], [2.788079, 5.220442, 41.647072], [0.073955, 2.472526, 25.760693], [-0.020303, 2.442294, 33.719415], [-0.000826, 2.384011, 41.610474], [2.739013, 0.088407, 22.110148], [2.690594, 0.134787, 29.827175], [2.679523, 0.084993, 37.740132], [2.677443, -0.009927, 45.624748], [-0.014179, 2.959782, 29.832549], [-0.018971, 2.9144, 37.763693], [-0.171188, 2.882842, 45.624848]]}}, "run_times": ["r²SCAN relaxation of a strained layer in the DFT code, 4 runs (20 atoms): 43 to 231 s each on 16 vCPUs (AMD EPYC, Intel Xeon).", "r²SCAN bands and permittivity of a strained layer in the DFT code, 2 runs (20 atoms): 225 to 290 s each on 16 vCPUs (Intel Xeon).", "r²SCAN, HSE06, dielectric-dependent hybrid and spin–orbit levels of a strained layer in the DFT code, 2 runs (20 atoms): 124 to 144 s each on 16 vCPUs (AMD EPYC).", "r²SCAN relaxation of the superlattice (120 atoms): 451 s on 16 vCPUs (Intel Xeon)."]}